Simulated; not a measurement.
{"formula": "MoPt14Zn", "space_group": "P4/mmm", "property": "optical response and colour of a metal", "method": {"name": "r²SCAN", "program": "dft", "known_error": "In our tests on 21 metals, its reflectance near 633 nm missed the measured one by 4 percentage points in the median, but by 19 to 28 in copper, TiN and AuAl₂, and in an earlier test by 38 in VN."}, "notes": ["The spectrum is that of independent particles, without local fields or spin–orbit coupling. The free electrons' damping isn't calculated, but taken as 0.1 eV. The transitions between bands are smeared by 0.1 eV, and their lifetimes, which would smooth peaks and dips, are left out.", "A reflectance is a flat surface's at normal incidence, and the colour is that of its mirror reflection in daylight. They and ε are means over polarisations. The film is free-standing and has that mean ε, and the sunlight is AM1.5G. The sphere is far smaller than the wavelength, and a value for a range is a mean over photon energy.", "The lowest plasmon is taken as the first energy at which ε₁ rises through zero with an ε₂ under 2, or under 5 if that zero is sharp."], "values": {"unscreened_plasma_energy_of_free_electrons_eV": 4.41, "least_unscreened_plasma_energy_over_polarisations_eV": 3.5, "polarisation_of_plasmon_and_onset": "across c", "lowest_plasmon_eV": null, "interband_onset_eV": null, "reflectance_percent": {"450 nm": 72, "550 nm": 75, "633 nm": 76, "650 nm": 76}, "permittivity_at_633_nm": {"ε1": -23, "ε2": 30}, "interband_ε2": {"0.5 eV": 157, "0.75 eV": 103, "1 eV": 94, "1.25 eV": 69, "1.5 eV": 53, "2 eV": 29, "3 eV": 12, "5 eV": 5.5}, "plasmonic_quality_−ε1/ε2_at_633_nm": 0.79, "colour_CIELAB": {"L*": 89, "a*": 0, "b*": 2, "C*": 2}, "sunlight_absorbed_by_an_opaque_piece_percent": 24, "daylight_through_a_10_nm_film_percent": 14, "width_of_hyperbolic_range_eV": 0.0, "absorption_of_a_small_sphere_in_water_um2_per_um3": {"400 to 700 nm": 9.9, "700 to 1350 nm": 2.0}, "mean_interband_ε2_from_800_to_2500_nm": 89}, "structure": {"cell": {"a": 5.532, "c": 7.913}, "sites": [["Mo", "1a", 0, 0, 0], ["Pt", "1b", 0, 0, 0.5], ["Pt", "1d", 0.5, 0.5, 0.5], ["Pt", "2e", 0, 0.5, 0.5], ["Pt", "2f", 0, 0.5, 0], ["Pt", "8r", 0.2488, 0.2488, 0.2425], ["Zn", "1c", 0.5, 0.5, 0]], "relaxed_in": "r²SCAN", "starting_structure": "a calculated one from the Alexandria database"}, "ground_state": {"method": "r²SCAN", "program": "dft", "energy_above_hull_meV_per_atom": 20, "magnetic_order": "none"}, "notes_on_the_results": {"notes": ["The free electrons' plasma energy is 4.41 eV (4.8 across c and 3.5 along c). The plasmon is given for light polarised across c, where the crystal conducts best. That polarisation's ε₁ first rises through zero at 6.53 eV, but with an ε₂ of 4.4 that is too damped to count as a plasmon. With such a loss a zero counts only if its width is under a fifth of its energy, and this one's width is 5.67 eV. That polarisation has no plasmon up to 24 eV.", "For light polarised across c, the ε₂ of the transitions between bands is already over 1 at 0.3 eV, the lowest energy that is looked at, so no onset is given.", "The absorption of a small sphere of it in water has no strong, clear peak between 0.5 and 5 eV, but rises to 96 μm² per μm³ by 5 eV. The sphere's plasmon needs ε₁ near −3.5 and a small ε₂.", "From 0.57 eV to 1.02 eV, ε₁ is negative for one polarisation and positive for another, and that is the widest of several such stretches. But to count as hyperbolic it has to be larger in size than ε₂ in both, and no such range is 0.05 eV wide. Within that stretch it comes nearest at 0.80 eV, where ε is −51 + 97i across c and 15 + 111i along c."]}, "run_times": {"this_property": ["r²SCAN single point with independent-particle optics (16 atoms, 256 k-points, 291 bands, k·p interpolation between the k-points): 6.5 min on 4 vCPUs (Intel Xeon)."]}}